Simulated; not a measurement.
{"formula": "SrInTaO5", "space_group": "C2/c", "property": "Seebeck coefficient against doping and temperature", "of": {"carriers": "electrons"}, "method": {"name": "Boltzmann equation at a constant relaxation time, on r²SCAN's bands with spin–orbit coupling", "program": "The DFT code and BoltzTraP2 26.3.1", "known_error": "In our only tests with gaps over 1 eV in r²SCAN, on three oxides and TiCoSb, whose gaps reach 2.2 eV, it fell short of all 14 measured coefficients, typically by a third."}, "notes": ["BoltzTraP2 interpolated the bands from 255 k-points that symmetry leaves distinct, and misses further points near the edges by about 1 meV.", "Each mass is that of one parabolic band with as many electrons and the same conductivity or Seebeck coefficient.", "The values without an axis are for grains of all orientations side by side. In so low a symmetry the axes are the conductivity's principal ones, which are found anew at each doping and temperature.", "While one sign of carrier conducts, the coefficient depends on how the relaxation time changes with energy, and not on its length. The second set of values has scattering in proportion to the density of states, which in doped crystals missed measurements by more, nearly always falling short, and sometimes had the wrong sign.", "The highest power factor is sought among the dopings of 10¹⁷ to 10²¹ per cm³ that give the coefficient the carriers' own sign, and leave the Fermi level within 0.5 eV of the gap.", "Doping only moves the Fermi level in the static crystal's bands, which is crude at 10²¹ per cm³. Phonon drag and polarons are left out, and whether the crystal can be so doped or so heated isn't calculated.", "The remaining notes are on the crystal's structure and ground state.", "In a wide-gap oxide of Ti, V, Nb, Ta, Mo or W, the gap in r²SCAN is typically 0 to 15% below the measured edge of absorption, by our tests."], "caution": "Some of these results are doubtful; see the notes after them.", "values": {"net_doping_per_cm3": [1e+18, 1e+19, 1e+20, 1e+21], "seebeck_coefficient_microvolt_per_K": {"300 K": [-398, -209, -67, null], "600 K": [-490, -295, -123, null], "900 K": [-546, -350, -167, null]}, "seebeck_coefficient_with_scattering_by_density_of_states_microvolt_per_K": {"300 K": [-346, -162, -38, null], "600 K": [-436, -242, -77, null], "900 K": [-487, -291, -111, null]}, "seebeck_coefficient_by_axis_microvolt_per_K": {"best conducting": {"300 K": [-399, -209, -67, null], "600 K": [-490, -295, -123, null], "900 K": [-546, -349, -166, null]}, "second": {"300 K": [-398, -209, -67, null], "600 K": [-490, -295, -123, null], "900 K": [-546, -349, -167, null]}, "third": {"300 K": [-398, -208, -67, null], "600 K": [-491, -296, -124, null], "900 K": [-548, -351, -169, null]}}, "conductivity_over_relaxation_time_1e18_per_ohm_m_s": {"300 K": [0.058, 0.57, 5.2, null], "600 K": [0.054, 0.53, 4.9, null], "900 K": [0.05, 0.49, 4.6, null]}, "conductivity_over_relaxation_time_by_axis_1e18_per_ohm_m_s": {"best conducting": {"300 K": [0.072, 0.71, 6.4, null], "600 K": [0.067, 0.66, 6.1, null], "900 K": [0.062, 0.61, 5.7, null]}, "second": {"300 K": [0.059, 0.58, 5.3, null], "600 K": [0.055, 0.54, 5.0, null], "900 K": [0.051, 0.5, 4.7, null]}, "third": {"300 K": [0.042, 0.42, 3.8, null], "600 K": [0.039, 0.39, 3.6, null], "900 K": [0.037, 0.36, 3.4, null]}}, "fermi_level_above_the_conduction_band_bottom_eV": {"300 K": [-0.05, 0.02, 0.15, null], "600 K": [-0.17, -0.04, 0.13, null], "900 K": [-0.3, -0.12, 0.1, null]}, "conductivity_mass_in_electron_masses": {"300 K": [0.49, 0.49, 0.55, null], "600 K": [0.52, 0.53, 0.57, null], "900 K": [0.57, 0.57, 0.61, null]}, "seebeck_mass_in_electron_masses": {"300 K": [0.48, 0.48, 0.5, null], "600 K": [0.49, 0.49, 0.5, null], "900 K": [0.5, 0.5, 0.52, null]}, "highest_power_factor_over_relaxation_time_1e10_W_per_m_K2_s": {"300 K": 2.8, "600 K": 7.6, "900 K": 13}, "doping_at_that_power_factor_per_cm3": {"300 K": 3e+19, "600 K": 8e+19, "900 K": 1e+20}, "seebeck_coefficient_at_that_power_factor_microvolt_per_K": {"300 K": -137, "600 K": -140, "900 K": -144}, "gap_of_these_bands_eV": 3.3}, "structure": {"cell": {"a": 7.091, "b": 9.601, "c": 7.678, "beta": 113.99}, "sites": [["Sr", "4e", 0, 0.3234, 0.25], ["In", "4e", 0, 0.6885, 0.25], ["Ta", "4a", 0, 0, 0], ["O", "4e", 0, 0.0516, 0.25], ["O", "8f", 0.0956, 0.196, 0.5801], ["O", "8f", 0.2068, 0.4515, 0.9198]], "relaxed_in": "r²SCAN", "starting_structure": "a guess, made by putting other elements into a known structure and scaling its cell"}, "ground_state": {"method": "r²SCAN", "program": "dft", "energy_above_hull_meV_per_atom": 105, "magnetic_order": "none"}, "notes_on_the_results": {"notes": ["The bands have a gap of 3.30 eV, against a gap of 3.30 eV without spin–orbit coupling.", "Within 0.3 eV of their bottom, the conduction bands have minima at Γ (one valley).", "A null Seebeck coefficient at one doping is where the Fermi level would lie over 0.5 eV beyond the gap, which wasn't calculated."]}, "run_times": {"this_property": ["r²SCAN+SOC single point with band energies, 3 runs (16 atoms, 45 k-points): from 10 s (bands at 53 k-points) to 83 s (bands at 170 k-points) on 16 vCPUs, summing to 2.1 min.", "BoltzTraP2, band interpolation and Boltzmann transport (16 atoms, 14 bands, 255 irreducible k-points): 5 s on 4 vCPUs (AMD EPYC).", "BoltzTraP2, band interpolation and search for valleys (16 atoms, 14 bands, 255 irreducible k-points): 2 s on 4 vCPUs (AMD EPYC).", "Together these used 35 vCPU-minutes."]}}